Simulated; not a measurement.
{"formula": "Sc2Pd9Sb", "space_group": "P4/mmm", "property": "optical response and colour of a metal", "method": {"name": "r²SCAN", "program": "dft", "known_error": "In our tests on 21 metals, its reflectance near 633 nm missed the measured one by 4 percentage points in the median, but by 19 to 28 in copper, TiN and AuAl₂, and in an earlier test by 38 in VN."}, "notes": ["The spectrum is that of independent particles, without local fields or spin–orbit coupling. The free electrons' damping isn't calculated, but taken as 0.1 eV. The transitions between bands are smeared by 0.1 eV, and their lifetimes, which would smooth peaks and dips, are left out.", "A reflectance is a flat surface's at normal incidence, and the colour is that of its mirror reflection in daylight. They and ε are means over polarisations. The film is free-standing and has that mean ε, and the sunlight is AM1.5G. The sphere is far smaller than the wavelength, and a value for a range is a mean over photon energy.", "The lowest plasmon is taken as the first energy at which ε₁ rises through zero with an ε₂ under 2, or under 5 if that zero is sharp."], "values": {"unscreened_plasma_energy_of_free_electrons_eV": 2.84, "least_unscreened_plasma_energy_over_polarisations_eV": 2.2, "polarisation_of_plasmon_and_onset": "across c", "lowest_plasmon_eV": null, "interband_onset_eV": null, "reflectance_percent": {"450 nm": 65, "550 nm": 57, "633 nm": 55, "650 nm": 55}, "permittivity_at_633_nm": {"ε1": 8.4, "ε2": 28}, "interband_ε2": {"0.5 eV": 60, "0.75 eV": 44, "1 eV": 40, "1.25 eV": 25, "1.5 eV": 24, "2 eV": 28, "3 eV": 15, "5 eV": 7.7}, "colour_CIELAB": {"L*": 80, "a*": 0, "b*": -6, "C*": 6}, "sunlight_absorbed_by_an_opaque_piece_percent": 42, "daylight_through_a_10_nm_film_percent": 15, "width_of_hyperbolic_range_eV": 0.0, "absorption_of_a_small_sphere_in_water_um2_per_um3": {"400 to 700 nm": 11, "700 to 1350 nm": 4.4}, "mean_interband_ε2_from_800_to_2500_nm": 37}, "structure": {"cell": {"a": 3.99, "c": 11.944}, "sites": [["Sc", "2g", 0, 0, 0.3378], ["Pd", "1c", 0.5, 0.5, 0], ["Pd", "2e", 0, 0.5, 0.5], ["Pd", "2h", 0.5, 0.5, 0.3322], ["Pd", "4i", 0, 0.5, 0.1675], ["Sb", "1a", 0, 0, 0]], "relaxed_in": "r²SCAN", "starting_structure": "a calculated one from the Alexandria database"}, "ground_state": {"method": "r²SCAN", "program": "dft", "energy_above_hull_meV_per_atom": 3, "magnetic_order": "none"}, "notes_on_the_results": {"notes": ["The free electrons' plasma energy is 2.84 eV (3.1 across c and 2.2 along c). The plasmon is given for light polarised across c, where the crystal conducts best. That polarisation's ε₁ first rises through zero at 0.55 eV, but with an ε₂ of 50 that is too damped to count as a plasmon. That polarisation has no plasmon up to 24 eV.", "Up to 8 eV, the mean ε₂ of the transitions between bands has a local peak of 30 at 2.4 eV. For light polarised across c, the ε₂ of the transitions between bands is already over 1 at 0.3 eV, the lowest energy that is looked at, so no onset is given.", "At 633 nm, depending on the polarisation, it reflects 57% across c and 52% along c, a contrast of 4 points by the unrounded values.", "The absorption of a small sphere of it in water has no strong, clear peak between 0.5 and 5 eV, but rises to 70 μm² per μm³ by 5 eV. The sphere's plasmon needs ε₁ near −3.5 and a small ε₂.", "From 0.95 eV to 1.31 eV, ε₁ is negative for one polarisation and positive for another, and that is the widest of several such stretches. But to count as hyperbolic it has to be larger in size than ε₂ in both, and no such range is 0.05 eV wide. Within that stretch it comes nearest at 1.16 eV, where ε is 7.0 + 26i across c and −9.1 + 34i along c."]}, "run_times": {"this_property": ["r²SCAN single point with independent-particle optics (12 atoms, 324 k-points, 162-point k-mesh for the optics, 214 bands, k·p interpolation between the k-points): 4.4 min on 4 vCPUs (AMD EPYC)."]}}